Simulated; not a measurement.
{"formula": "Mo3Mn3C", "space_group": "Fd-3m", "property": "relaxed structure and formation energy", "method": {"name": "r²SCAN", "program": "dft", "known_error": "On magnetic metals in our tests, it missed measured formation enthalpies by 0.08 eV per atom and volumes by 2% on average. Its competing phases and elements may have used one too. Put on one zero, their energies agreed within 0.13 meV per atom in nine of ten, but about one magnetic run in fifty ended in another state."}, "notes": ["A learned potential took the relaxation's first steps, and DFT finished it. No distortion of lower symmetry was looked for, except any that an order of spins or orbitals brings, so the crystal may be unstable against one.", "The hull is built from a list of measured and predicted phases of these elements, in the same method. Most of those were relaxed by a learned potential and then loosely by DFT, which in a few left the potential's cell as it was.", "In our tests the cohesive energies of 22 transition metals missed by 0.4 eV per atom on average, and a compound carries its elements' errors in proportion.", "The states at the Fermi level are averaged over about 0.1 eV.", "A label such as Mn1 counts that element's sites, in the structure's order.", "Our list of phases has no other structure of this formula, so none was compared.", "r²SCAN can give a metal moments that are too large, or that the real one lacks, and can choose the wrong order.", "r²SCAN's large moments on Mn made several metals' volumes over 5% too large in our tests."], "values": {"formation_energy_eV_per_atom": -0.046, "energy_above_hull_meV_per_atom": 11, "cohesive_energy_eV_per_atom": 4.93, "band_gap_eV": 0.0, "states_at_fermi_level_per_eV_per_atom": 0.52, "unenhanced_sommerfeld_coefficient_mJ_per_K2_per_mol_of_atoms": 1.23, "density_g_per_cm3": 8.52, "volume_Å3_per_atom": 12.94, "magnetic_order": "ferrimagnetic", "kind_of_order_is_decided_in_this_method": true, "net_moment_μB_per_formula_unit": 2.89, "dimensions_of_bonding": 3, "is_polar": false, "nearest_neighbours_Å": {"Mo–C": 2.12, "Mn–Mn": 2.45}, "neighbours": {"Mo": "2 C at 2.12 Å (141° apart), 6 Mn (2 at 2.67 and 4 at 2.91 Å) and 8 Mo (4 at 3.00 and 4 at 3.01 Å)", "Mn1": "6 Mn at 2.45 Å and 6 Mo at 2.91 Å [icosahedron]", "Mn2": "6 Mn (3 at 2.45 and 3 at 2.69 Å) and 6 Mo (3 at 2.67 and 3 at 2.91 Å) [icosahedron]", "C": "6 Mo at 2.12 Å [CMo₆ octahedron]"}, "lowest_mixture_of_other_formulas": [{"formula": "Mo2C", "space_group": "Pbcn", "share_of_atoms": 0.429, "formation_energy_eV_per_atom": -0.132, "structure_is_from": "the Materials Project"}, {"formula": "Mn", "share_of_atoms": 0.429}, {"formula": "Mo", "share_of_atoms": 0.143}], "energy_above_that_mixture_meV_per_atom": 11}, "structure": {"origin_choice": 2, "cell": {"a": 11.318}, "sites": [["Mo", "48f", 0.4372, 0.125, 0.125], ["Mn", "16c", 0, 0, 0], ["Mn", "32e", 0.2089, 0.2089, 0.2089], ["C", "16d", 0.5, 0.5, 0.5]], "relaxed_in": "r²SCAN", "before_relaxation": {"source": "a calculated one from the Materials Project", "space_group": "Fd-3m", "origin_choice": 2, "cell": {"a": 11.322}, "sites": [["Mo", "48f", 0.4373, 0.125, 0.125], ["Mn", "16c", 0, 0, 0], ["Mn", "32e", 0.2089, 0.2089, 0.2089], ["C", "16d", 0.5, 0.5, 0.5]]}}, "notes_on_the_results": {"notes": ["The formation energy is relative to bcc Mo, antiferromagnetic δ-Mn (lower in r²SCAN than its usual form) and graphite.", "The relaxed crystal is itself among the listed phases, one from the Materials Project, and the Materials Project or the COD lists a sample in its space group."]}, "run_times": {"relaxation_and_ground_state": ["r²SCAN single point (28 atoms, 3×3×3 k-mesh, spin-polarised): 76 s on 4 vCPUs (AMD EPYC).", "r²SCAN relaxation, 6 runs (spin-polarised): from 36 s (28 atoms, 5×5×5 k-mesh, 7 steps) to 4.7 min (56 atoms, 64 k-points, 6 steps) on 16 vCPUs (AMD EPYC), summing to 12 min.", "r²SCAN single point, 32 runs (spin-polarised): from 10 s to 88 s (both of those: 28 atoms, 5×5×5 k-mesh, light settings) on 16 vCPUs (AMD EPYC), summing to 19 min.", "r²SCAN single point with band energies (28 atoms, 6×6×6 k-mesh, bands at 29 k-points, spin-polarised): 27 s on 16 vCPUs (AMD EPYC).", "Together these used 8.6 vCPU-hours."]}}